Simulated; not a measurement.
{"property": "formation energy and charge levels of a defect in a 2D semiconductor or insulator", "host": "monolayer MoSe₂ (2H)", "formula": "MoSe2", "defect": "Mg on a site of Mo", "symbol": "Mg_Mo", "series": ["Atoms on a site of Mo, in monolayer MoSe₂, with what is put in changing", "Monolayers with Mg on the site of a cation, with the host changing"], "method": "Plane-wave PAW DFT in our DFT code, on a free-standing monolayer that repeats only in its plane, with no symmetry and no vibrations. r²SCAN+rVV10 made 67 rough relaxations in a cell of 48 sites at one k-point, from different sites, remade bonds, random moves and net spins, and from the lowest neutral shapes among 120 relaxations in the learned potential PET-MAD and in another. r²SCAN+rVV10 relaxed the lowest few at each charge in the main cell of 108 sites at Γ, and HSE06, which has no dispersion here, relaxed the lowest few of those, and each charge's shape at the next. r²SCAN+rVV10 also tried HSE06's lowest. rev-vdW-DF2 relaxed only r²SCAN+rVV10's lowest, or failing that HSE06's. Each of these three functionals has its own lattice, which is held. Forces were brought under 0.025 eV/Å. The charges from −2 to +2 were tried. The screened hybrid is a single point on HSE06's structure. It is r²SCAN with a share of exact exchange that follows the sheet's calculated screening, from 6% at short range to 100% at long range. Spin–orbit coupling is only in the values that name it, which are single points with any moment along the normal. Each listed charge's lowest state in the main cell was tested by our DFT code's search for lower electronic states. A charged cell is corrected to a lone defect by our own form of the dielectric-slab correction (after Komsa and others, Phys. Rev. X 4, 031044), with r²SCAN+rVV10's static polarisabilities and the far atoms' potentials.", "lab_check_and_known_error": "This kind missed its lab check for levels, sites and ionisation energies, and passed it for the type of doping. The levels were measured by tunnelling in Mo and W dichalcogenides on substrates, while these sheets are free, and are themselves uncertain by 0.1 to 0.35 eV. With spin–orbit shifts added, HSE06's one-electron levels missed 21 measured depths by 0.30 eV on average (14% of the gap, against a mark of 10%), mostly by being shallower, and ordered 87% of clearly different pairs rightly. Its charge transition levels missed 12 by 0.29 eV (15%), the screened hybrid's by 0.27 (14%), and both ordered only 55% rightly. HSE06 had the measured type of doping in 24 of 26 cases, and the site, shape or spin in 10 of 14, some of them measured on thicker crystals, and two hosts' ionisation energies missed by 3% on average. Before doubtful measurements were set aside those were 25 of 29, 10 of 15 and, for three hosts, 6%. No formation energy was checked against a measurement. In r²SCAN+rVV10, and mostly in Mo and W dichalcogenides, a cell about twice as large moved formation energies and levels by 0.02 eV on average (under 1% of the mean energy or gap), though a shallow carrier's can move by 0.2. In that functional VASP repeated 49 formation energies to 0.02 eV on average (0.7% of their mean size), and 99 levels to under 0.01 eV (0.3% of the gap). In 59 cases from across this kind, a search with three times the starts found an HSE06 state that was over 0.1 eV lower (4% of a typical gap) at 10 of 195 charges, by up to 0.85 eV, though at none in a Mo or W dichalcogenide.", "definitions": "A defect counts as named while its guests stay near their sites and no other atom leaves its own by most of a bond. Other defects of the same atoms, such as swaps, weren't searched in full. Charge transition levels are thermodynamic, between the lowest shapes and spins found at each charge, and include the weakly screened energy of charging a sheet in vacuum. Of the band gaps, only the screened hybrid's and G₀W₀'s have that energy too, so a level just beyond another method's edge (a negative depth) can be inside a free sheet's gap. The screened hybrid's depths can be a few tenths of an eV too large, as its gap is mostly wider than G₀W₀'s and lacks spin–orbit coupling. A substrate or a dielectric would narrow the gap, and make donors and acceptors shallower. A carrier spreads over the cell if its mean weight on the outer half of the atoms is over 60% of that on all. A charge that is only such a carrier isn't counted, and a method that doesn't hold a charge has no value for its levels. A defect that is positive at mid-gap acts as a donor, and one that is negative as an acceptor, while a neutral one may still be a deep trap. There two charges are given where a level lies within 0.1 eV, and a neutral defect's spread carrier counts as given up. The screening length is 2π times the in-plane polarisability. One-electron levels are Kohn–Sham eigenvalues above that method's valence band, aligned by the far atoms with no charge correction. They're among the ten bands on either side of the last filled one, less those that spread over the cell. Without spin or spin–orbit coupling each holds two electrons. HSE06's solid reservoirs have r²SCAN+rVV10's cells, which are scaled to its own minimum unless they hold layers, chains or molecules. In a limit that is rich in one of the host's elements, the monolayer sets the other's, and no further compound is considered. A method in which the monolayer is unstable against its elements has no such limits. Heights count from the bent sheet, and nearest atoms are in Å from the defect's middle, with z along the normal. Moments are Hirshfeld's. A small v is a vacancy.", "notes": ["Mg_Mo(0) has another spin within 0.05 eV in HSE06, so its spin is undecided.", "Mg_Mo(-1) has another spin within 0.05 eV in HSE06, so its spin is undecided.", "Mg_Mo(-2) has another spin within 0.05 eV in HSE06, so its spin is undecided.", "Mg_Mo(-2) has opposed moments in HSE06, which favours them, so it may be a broken-symmetry stand-in for the true spin state. Its largest moment is 0.6 μB there, and 0.5 in r²SCAN+rVV10.", "In r²SCAN+rVV10 the level to the charge +2 lies well inside the valence band, and isn't listed.", "In HSE06 the charge +1 is stable over less than 0.15 eV, which is within the method's error."], "host_values": {"lattice_constants_Å": {"HSE06": [3.281], "r²SCAN+rVV10": [3.304], "rev-vdW-DF2": [3.304]}, "bonds_in_HSE06_Å": {"Mo–Se": [2.51]}, "band_gap_eV": {"HSE06": 1.98, "screened hybrid": 2.44, "r²SCAN+rVV10": 1.57, "rev-vdW-DF2": 1.49, "r²SCAN+rVV10 with spin–orbit coupling": 1.46, "G₀W₀ from r²SCAN, on HSE06's structure": 2.18}, "valence_band_from_the_vacuum_eV": {"HSE06": -5.72, "screened hybrid": -5.99, "r²SCAN+rVV10": -5.58, "rev-vdW-DF2": -5.53, "r²SCAN+rVV10 with spin–orbit coupling": -5.48}, "static_screening_length_in_r²SCAN+rVV10_Å": 49.5, "carriers_trapped_by_the_perfect_sheet": {"about": "In the same cells and methods, the sheet with no defect was searched for a pair of holes or of electrons that traps itself, from joined atoms and broken bonds, and in HSE06 for a single carrier, from a few distortions. A positive depth means that they are lower trapped than in the band, and a negative one that the state is metastable. No barrier to trapping was calculated, and none of this was checked against a measurement.", "states": [{"carriers": "an electron", "structure_in_HSE06": "No bond is made or broken. The largest moment is 0.53 μB, on Mo.", "transition": "(0/-1)", "below_the_conduction_band_eV": {"HSE06": -0.29, "screened hybrid": -0.07}}]}, "formation_energy_eV_per_formula_unit": {"HSE06": -2.31, "r²SCAN+rVV10": -2.05, "rev-vdW-DF2": -1.85}}, "formation_energy_when_neutral_eV": {"from hcp Mg and bcc Mo": {"HSE06": 3.33, "r²SCAN+rVV10": 2.87, "rev-vdW-DF2": 2.95}, "on the two limits": "They are lower bounds, since a guest's own compounds with the host's elements may form first, which can raise them by several eV.", "Mo-rich, with Mg from hcp Mg": {"HSE06": 3.33, "r²SCAN+rVV10": 2.87, "rev-vdW-DF2": 2.95}, "Se-rich, with Mg from hcp Mg": {"HSE06": 1.02, "r²SCAN+rVV10": 0.83, "rev-vdW-DF2": 1.1}}, "charge_with_the_Fermi_level_at_mid_gap": {"HSE06": "-1", "screened hybrid": "-1", "r²SCAN+rVV10": "0 or -1", "rev-vdW-DF2": "0 or -1"}, "charges_stable_within_the_gap": {"HSE06": [1, 0, -1], "screened hybrid": [1, 0, -1, -2]}, "charge_transition_levels": [{"transition": "(+1/0)", "from_the_vacuum_eV": {"HSE06": -5.65, "screened hybrid": -5.65, "r²SCAN+rVV10": -5.63, "rev-vdW-DF2": -5.56, "r²SCAN+rVV10 with spin–orbit coupling": -5.61}, "above_the_valence_band_eV": {"HSE06": 0.07, "screened hybrid": 0.34, "r²SCAN+rVV10": -0.05, "rev-vdW-DF2": -0.03, "r²SCAN+rVV10 with spin–orbit coupling": -0.13}, "below_the_conduction_band_eV": {"HSE06": 1.9, "screened hybrid": 2.1, "r²SCAN+rVV10": 1.62, "rev-vdW-DF2": 1.52, "r²SCAN+rVV10 with spin–orbit coupling": 1.59}}, {"transition": "(0/-1)", "from_the_vacuum_eV": {"HSE06": -4.88, "screened hybrid": -4.88, "r²SCAN+rVV10": -4.88, "rev-vdW-DF2": -4.81, "r²SCAN+rVV10 with spin–orbit coupling": -4.87}, "above_the_valence_band_eV": {"HSE06": 0.84, "screened hybrid": 1.1, "r²SCAN+rVV10": 0.7, "rev-vdW-DF2": 0.73, "r²SCAN+rVV10 with spin–orbit coupling": 0.61}, "below_the_conduction_band_eV": {"HSE06": 1.14, "screened hybrid": 1.33, "r²SCAN+rVV10": 0.87, "rev-vdW-DF2": 0.77, "r²SCAN+rVV10 with spin–orbit coupling": 0.85}}, {"transition": "(-1/-2)", "from_the_vacuum_eV": {"HSE06": -3.74, "screened hybrid": -3.75, "r²SCAN+rVV10": -3.79, "rev-vdW-DF2": -3.86, "r²SCAN+rVV10 with spin–orbit coupling": -3.79}, "above_the_valence_band_eV": {"HSE06": 1.98, "screened hybrid": 2.23, "r²SCAN+rVV10": 1.79, "rev-vdW-DF2": 1.67, "r²SCAN+rVV10 with spin–orbit coupling": 1.69}, "below_the_conduction_band_eV": {"HSE06": -0.01, "screened hybrid": 0.2, "r²SCAN+rVV10": -0.22, "rev-vdW-DF2": -0.18, "r²SCAN+rVV10 with spin–orbit coupling": -0.23}}], "agreement_of_the_methods": "HSE06, r²SCAN+rVV10 and rev-vdW-DF2 agree on the sign of the formation energy from the elements, and span 0.46 eV, or 14% of the largest. HSE06, screened hybrid, r²SCAN+rVV10 and rev-vdW-DF2 agree on its charge at mid-gap, though a level lies close to there. From the vacuum, the 4 functionals' (+1/0) levels span 0.09 eV, or 5% of HSE06's gap. From the vacuum, the 4 functionals' (0/-1) levels span 0.07 eV, or 4% of HSE06's gap. From the vacuum, the 4 functionals' (-1/-2) levels span 0.12 eV, or 6% of HSE06's gap.", "states": [{"charge": 1, "method": "HSE06", "net_spin_μB": 1, "structure": "One Mg lies on a site of Mo, with 6 Se at 2.63 (×4) and 2.67 (×2) Å and 6 Mo at 3.37 (×4) and 3.41 (×2) Å.", "largest_moments_μB": ["Mo 0.42", "Mo 0.42"], "Bader_charges_e": ["Mg +1.65"], "one_electron_levels_in_the_gap_eV": {"HSE06": ["0.05: up, filled, 70% on Mo, 29% on Se", "0.66: up, empty, 64% on Mo, 34% on Se", "0.76: up, empty, 65% on Mo, 32% on Se", "1.73: up, empty, 76% on Mo, 24% on Se", "0.69: down, empty, 64% on Mo, 34% on Se", "0.75: down, empty, 66% on Mo, 31% on Se", "1.16: down, empty, 67% on Mo, 30% on Se"], "r²SCAN+rVV10 with spin–orbit coupling": ["0.01: filled", "0.26 (×2): empty", "0.31: empty", "0.35: empty", "0.61: empty", "1.25: empty", "1.42: empty"]}, "charge_correction_eV": 0.68, "nearest_atoms": ["Mg 0.00 0.00 0.00", "Se 0.00 2.03 1.67", "Se 1.76 -1.01 1.67", "Se 0.00 2.03 -1.67", "Se 1.76 -1.01 -1.68", "Se -1.81 -1.04 -1.67", "Se -1.81 -1.04 1.66", "Mo -1.62 2.95 0.00", "Mo 1.75 -2.88 0.00", "Mo 3.37 -0.01 0.00", "Mo 1.68 2.93 0.00", "Mo -3.41 -0.07 0.00", "Mo -1.77 -2.92 0.00"], "next_states_found": [{"higher_by_eV": {"HSE06": 0.33}, "net_spin_μB": 3, "structure": "One Mg lies 0.15 Å sideways from a site of Mo, with 6 Se at 2.61 (×4) and 2.66 (×2) Å and 6 Mo at 3.26 (×2), 3.42 (×2) and 3.50 (×2) Å."}]}, {"charge": 0, "method": "HSE06", "net_spin_μB": 2, "structure": "One Mg lies on a site of Mo, with 6 Se at 2.62 (×2) and 2.65 (×4) Å and 6 Mo at 3.35 (×2), 3.38 (×2) and 3.40 (×2) Å.", "largest_moments_μB": ["Mo 0.50", "Mo 0.50", "Mo 0.38", "Mo 0.37", "Se 0.06", "Se 0.06"], "Bader_charges_e": ["Mg +1.66"], "one_electron_levels_in_the_gap_eV": {"HSE06": ["0.14 (×2): up, filled, 66% on Mo, 32% on Se", "0.83: up, empty, 64% on Mo, 34% on Se", "1.71: up, empty, 74% on Mo, 25% on Se", "0.90: down, empty, 62% on Mo, 35% on Se", "1.10: down, empty, 68% on Mo, 30% on Se", "1.42: down, empty, 66% on Mo, 31% on Se"], "r²SCAN+rVV10 with spin–orbit coupling": ["0.06: filled", "0.15: filled", "0.38: empty", "0.45: empty", "0.61: empty", "0.87: empty", "1.26: empty"]}, "nearest_atoms": ["Mg 0.00 0.00 -0.01", "Se 1.73 -1.00 -1.69", "Se 1.73 -1.00 1.68", "Se 0.01 2.06 1.66", "Se -1.78 -1.03 1.67", "Se -1.78 -1.03 -1.67", "Se 0.01 2.06 -1.67", "Mo 1.70 -2.89 0.00", "Mo 3.36 -0.02 0.00", "Mo -3.38 -0.09 0.00", "Mo -1.61 2.98 0.00", "Mo -1.73 -2.93 0.00", "Mo 1.67 2.96 0.00"], "next_states_found": [{"higher_by_eV": {"HSE06": 0.0}, "net_spin_μB": 0, "structure": "One Mg lies on a site of Mo, with 6 Se at 2.61 (×2) and 2.65 (×4) Å and 6 Mo at 3.36 (×2), 3.38 (×2) and 3.40 (×2) Å. Its moments are opposed (a broken-symmetry state), so this isn't a true gap between multiplets."}, {"higher_by_eV": {"HSE06": 0.32}, "net_spin_μB": 4, "structure": "One Mg lies 0.18 Å sideways from a site of Mo, with 6 Se at 2.59 (×4) and 2.68 (×2) Å and 4 Mo at 3.22 (×2) and 3.41 (×2) Å."}]}, {"charge": -1, "method": "HSE06", "net_spin_μB": 3, "structure": "One Mg lies on a site of Mo, with 6 Se at 2.63 Å and 6 Mo at 3.38 Å.", "largest_moments_μB": ["Mo 0.45", "Mo 0.45", "Mo 0.45", "Mo 0.45", "Mo 0.45", "Mo 0.45", "Mg 0.06"], "Bader_charges_e": ["Mg +1.66"], "one_electron_levels_in_the_gap_eV": {"HSE06": ["0.26 (×3): up, filled, 63% on Mo, 34% on Se", "1.66: up, empty, 74% on Mo, 26% on Se", "0.03 (×2): down, filled, 85% on Se, 11% on Mo", "1.34 (×2): down, empty, 65% on Mo, 32% on Se", "1.59: down, empty, 67% on Mo, 30% on Se"], "r²SCAN+rVV10 with spin–orbit coupling": ["0.16: filled", "0.25 (×2): filled", "0.81: empty", "0.85: empty", "1.03: empty", "1.26: empty"]}, "charge_correction_eV": 0.75, "nearest_atoms": ["Mg 0.00 0.00 0.00", "Se 0.00 2.03 1.67", "Se 0.00 2.03 -1.67", "Se -1.75 -1.01 1.67", "Se 1.75 -1.01 1.67", "Se 1.76 -1.01 -1.67", "Se -1.75 -1.01 -1.68", "Mo -1.65 2.95 0.00", "Mo 1.73 -2.90 0.00", "Mo 1.65 2.95 0.00", "Mo -3.38 -0.05 0.00", "Mo -1.73 -2.90 0.00", "Mo 3.38 -0.05 0.00"], "next_states_found": [{"higher_by_eV": {"HSE06": 0.04}, "net_spin_μB": 1, "structure": "One Mg lies on a site of Mo, with 6 Se at 2.63 Å and 6 Mo at 3.38 (×4) and 3.39 (×2) Å. Its moments are opposed (a broken-symmetry state), so this isn't a true gap between multiplets."}]}, {"charge": -2, "method": "HSE06", "net_spin_μB": 0, "structure": "One Mg lies on a site of Mo, with 6 Se at 2.62 Å and 6 Mo at 3.37 (×4) and 3.40 (×2) Å.", "largest_moments_μB": ["Mo 0.55", "Mo -0.54", "Mo 0.38", "Mo -0.37", "Mo -0.26", "Mo 0.23", "Mo -0.05"], "Bader_charges_e": ["Mg +1.66"], "one_electron_levels_in_the_gap_eV": {"HSE06": ["0.06: up, filled, 85% on Se, 11% on Mo", "0.12: up, filled, 85% on Se, 11% on Mo", "0.43: up, filled, 62% on Mo, 36% on Se", "0.64: up, filled, 63% on Mo, 35% on Se", "1.51: up, empty, 65% on Mo, 33% on Se", "0.07: down, filled, 84% on Se, 11% on Mo", "0.12: down, filled, 85% on Se, 11% on Mo", "0.43: down, filled, 62% on Mo, 36% on Se", "0.64: down, filled, 63% on Mo, 34% on Se", "1.50: down, empty, 64% on Mo, 33% on Se"], "r²SCAN+rVV10 with spin–orbit coupling": ["0.02: filled", "0.05: filled", "0.09 (×2): filled", "0.43 (×2): filled", "0.53: filled", "0.61: filled", "1.00: empty", "1.06: empty"]}, "charge_correction_eV": 2.96, "nearest_atoms": ["Mg 0.00 0.00 0.00", "Se 0.00 2.02 1.66", "Se 0.00 2.02 -1.67", "Se 1.75 -1.01 1.67", "Se 1.75 -1.01 -1.67", "Se -1.76 -1.02 -1.67", "Se -1.76 -1.02 1.67", "Mo 3.37 0.00 0.00", "Mo 1.68 2.92 0.00", "Mo -1.62 2.96 0.00", "Mo 1.75 -2.88 0.00", "Mo -3.40 -0.05 0.00", "Mo -1.75 -2.91 0.00"], "next_states_found": [{"higher_by_eV": {"HSE06": 0.0}, "net_spin_μB": 2, "structure": "One Mg lies on a site of Mo, with 6 Se at 2.62 (×4) and 2.64 (×2) Å and 6 Mo at 3.37 (×3), 3.38 and 3.42 (×2) Å. Its moments are opposed (a broken-symmetry state), so this isn't a true gap between multiplets."}]}], "run_times": ["r²SCAN+rVV10 single point in our DFT code (48 atoms): 16 s on 4 vCPUs (AMD EPYC).", "r²SCAN+rVV10 rough relaxations of the search, up to eight in turn, in our DFT code, 20 runs (48 atoms): 44 to 1,232 s each on 4 vCPUs (AMD EPYC 9755).", "relaxations with a learned potential, and not DFT (48 atoms): 2 s on one shared H100.", "relaxations with the learned potential PET-MAD, and not DFT (48 atoms): 92 s on 16 vCPUs (AMD EPYC).", "r²SCAN+rVV10 single point in our DFT code, 6 runs (108 atoms): 37 to 219 s each on 16 vCPUs (AMD EPYC, AMD EPYC 9755, Intel Xeon 6975P-C).", "r²SCAN+rVV10 relaxation in our DFT code, 11 runs (108 atoms): 81 to 506 s each on 16 vCPUs (AMD EPYC 9755, Intel Xeon 6975P-C, Intel Xeon Platinum 8124M).", "HSE06 single point in our DFT code (108 atoms): 18 s on one H200.", "HSE06 relaxation in our DFT code, 12 runs (108 atoms): 13 to 53 s each on one H100.", "HSE06 search for a lower electronic state in our DFT code, 4 runs (108 atoms): 52 to 53 s each on one H100.", "r²SCAN+rVV10 search for a lower electronic state in our DFT code, 6 runs (108 atoms): 451 to 3,266 s each on 16 vCPUs (AMD EPYC 9755, Intel Xeon 6975P-C, Intel Xeon Platinum 8488C).", "screened hybrid single point in our DFT code (108 atoms): 23 s on one H200.", "screened hybrid single point with a search for a lower electronic state in our DFT code, 4 runs (108 atoms): 104 to 130 s each on one H100.", "rev-vdW-DF2 single point in our DFT code (108 atoms): 30 s on 16 vCPUs (AMD EPYC).", "rev-vdW-DF2 relaxation with a search for a lower electronic state in our DFT code, 4 runs (108 atoms): 292 to 490 s each on 16 vCPUs (AMD EPYC 9755).", "r²SCAN+rVV10 spin–orbit single point in our DFT code (108 atoms): 14 s on one H200.", "r²SCAN+rVV10 spin–orbit single point with a search for a lower electronic state in our DFT code, 4 runs (108 atoms): 49 to 57 s each on one H100."]}